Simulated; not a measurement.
{"formula": "RbInS2", "space_group": "C2/c", "property": "relaxed structure and ground state", "method": {"name": "PBE", "program": "dft", "in_general": "The crystal is relaxed with density functional theory in a plane-wave PAW code, using PBE, a GGA functional, with spin. DFT starts from a learned potential's guess (PET-MAD or PET-OMat) where that lies near the starting structure, and from the starting structure too where the guess goes far. A few collinear magnetic orders are tried wherever a moment survives, and the relaxation keeps the starting symmetry unless such an order lowers it. All this is at 0 K, for perfectly ordered crystals, without zero-point energy, spin–orbit coupling, a Hubbard U or long-range dispersion forces."}, "values": {"volume_Å3_per_atom": 31.22, "density_g_per_cm3": 3.52, "formation_energy_eV_per_atom": -0.966, "band_gap_eV": 2.08, "least_direct_gap_eV": 2.08, "magnetic_order": "none"}, "structure": {"cell": {"a": 11.315, "b": 11.315, "c": 15.86, "beta": 100.3}, "sites": [["Rb", "8f", 0.0351, 0.1876, 0.388], ["Rb", "8f", 0.2154, 0.4382, 0.1127], ["In", "8f", 0.1016, 0.1886, 0.6606], ["In", "8f", 0.1462, 0.4363, 0.8397], ["S", "4e", 0, 0.4299, 0.25], ["S", "4e", 0, 0.9453, 0.25], ["S", "8f", 0.0462, 0.3127, 0.9368], ["S", "8f", 0.204, 0.0628, 0.5655], ["S", "8f", 0.2422, 0.1877, 0.2496]], "relaxed_in": "PBE", "starting_structure": "a measured one from the Crystallography Open Database", "before_relaxation": {"space_group": "C2/c", "cell": {"a": 11.065, "b": 11.064, "c": 15.58, "beta": 100.24}, "sites": [["Rb", "8f", 0.0349, 0.1875, 0.3878], ["Rb", "8f", 0.2155, 0.4381, 0.1122], ["In", "8f", 0.1018, 0.1883, 0.6598], ["In", "8f", 0.1467, 0.4367, 0.8404], ["S", "4e", 0, 0.4285, 0.25], ["S", "4e", 0, 0.9464, 0.25], ["S", "8f", 0.0467, 0.3128, 0.938], ["S", "8f", 0.2034, 0.0625, 0.5638], ["S", "8f", 0.2412, 0.1878, 0.2498]]}}, "measured": ["Measured at an unlisted temperature: a = 11.065 Å, b = 11.064 Å, c = 15.580 Å and β = 100.24° (Huang et al., Journal of Solid State Chemistry 178, 2128, 2005; COD 1535651). The relaxed volume is 6.4% larger. In the measured cell, the relaxed fractional coordinates put every atom within 0.03 Å of its measured place."], "notes_on_the_results": {"notes": ["Relaxed RbInS₂: space group C2/c, 32 atoms in the primitive cell, 31.22 Å³ per atom, 3.52 g/cm³", "Neighbours: Rb1 has 8 S (6 at 3.39 to 3.49 and 2 at 4.06 to 4.07 Å) and 2 Rb at 3.99 and 4.01 Å. Rb2 has 8 S (6 at 3.40 to 3.55 and 2 at 4.06 to 4.09 Å), 2 Rb at 3.99 and 4.01 Å and 2 In at 4.08 Å. In1 and In2 have 4 S at 2.49 to 2.50 Å [InS₄ tetrahedron]. S1, S2 and S5 have 2 In at 2.49 Å (105° apart) and 4 Rb at 3.49 to 3.55 Å. S3 and S4 have 2 In at 2.50 Å (105 to 107° apart) and 4 Rb (2 at 3.39 to 3.42 and 2 at 4.06 to 4.09 Å). The shortest In–In distance is 3.96 Å.", "Formation energy: −0.966 eV per atom, from bcc Rb (space group Im-3m), tetragonal In (space group I4/mmm) and orthorhombic S₈ (space group Fddd).", "Magnetism: no moments survive from a start with parallel spins.", "Band gap (PBE): 2.08 eV, direct, at Γ. The valence bands are as high at a point near k = (0.14, 0.14, 0.02), to within 0.01 eV. Here k is in the reciprocal axes of the conventional cell."]}, "run_times": {"this_calculation": ["The learned potential PET-MAD, first guess at the structure, which DFT may not use (32 atoms): 13 s on 4 vCPUs (AMD EPYC).", "PBE single point (32 atoms, 12 k-points, spin-polarised): 28 s on 4 vCPUs (AMD EPYC).", "PBE single point (32 atoms, 48 k-points): 19 s on 16 vCPUs (AMD EPYC).", "PBE relaxation (32 atoms, 12 k-points, 5 steps): 22 s on 16 vCPUs (Intel Xeon).", "PBE single point with band energies, 3 runs (32 atoms, 12 k-points): from 12 s (bands at 20 k-points) to 19 s (bands at 37 k-points) on 16 vCPUs (Intel Xeon), summing to 43 s.", "Together these used 25 vCPU-minutes."]}}